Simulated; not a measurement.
{"molecule": "MoO2Cl(NEtMe)", "what": "The cross section and rate for the ionisation of chloro(ethylmethylamido)dioxomolybdenum by electrons, with its polarisability, in the gas", "formula": "C3H8ClMoNO2", "ligands": {"NEtMe": "ethylmethylamido"}, "about": "Each species is calculated as one molecule in vacuum, in its lowest form found. Molecules are chosen to fill series, and some have never been made.", "series": ["The ions of MoO2ClX, in the gas"], "method": {"structure": "The lowest form found of the neutral, a singlet, from starts that the learned potential OrbMol-v2 proposed. It was relaxed in ωB97X-D3(BJ), in PySCF.", "cross_section": "The binary-encounter-Bethe (BEB) model of Kim and Rudd (Phys. Rev. A 50, 3954), a formula with no fitted constant, on the binding and kinetic energies of Hartree–Fock orbitals from PySCF 2.15.1. Those are in def2-TZVP. The level with the largest share (98%) of the orbital that ωB97X-D3(BJ)'s ion lacks is moved to ωB97M-V's vertical ionisation energy, as is any that lies above that, and the others keep Hartree–Fock's energies, which are often too deep. The rates depend strongly on those levels, so they're rougher than the peak. It's the total over all the ions that a collision gives, but leaves out excitation followed by autoionisation. Orbitals of like energies are listed together. Atoms beyond Ne have that basis uncontracted, and SBKJC core potentials, after Huo and Kim (Chem. Phys. Lett. 319, 576). Ionisation from those cores is left out.", "on_G₀W₀'s_levels": "The same sum, on ωB97X-D3(BJ)'s orbitals in that basis, with their binding energies from PySCF's G₀W₀ (density-fitted, by analytic continuation), and with no level moved. Each estimates a band of the photoelectron spectrum, without spin–orbit coupling, though beyond about 20 eV a real band often breaks up into satellites. Levels that DFT puts deeper than 40 eV only keep DFT's energies, and are marked so. A level's make-up is Löwdin's, in the free atoms' orbitals.", "dipole_and_polarisability": "ωB97M-V without its VV10 term, in PySCF, with all electrons in x2c-TZVPPall and diffuse functions. The polarisability is the electronic part alone, from the dipole in small static fields."}, "checks_against_measurements": ["On 1 measured peak cross section of a transition metal's compound, BEB on Hartree–Fock's levels is off by 0.30 Å² (2.0%), but that is too few to judge. BEB on G₀W₀'s levels is off by 9.7%.", "The rates, and the cross sections away from the peak, aren't checked.", "On 23 measured first photoelectron bands of transition metals' compounds (mostly closed shells), G₀W₀ is off by a mean of 0.25 eV (2.6%) and at most 0.7 eV, which passes the limit of 5% that was set beforehand. Their deeper levels aren't checked.", "On 16 measured polarisabilities (of hydrides, halides, three metallocenes and OsO4), ωB97M-V is off by a mean of 0.31 Å³ (3.6%), which passes the limit of 6% that was set beforehand, as do its trends. It had no case like this one, so this counts as unchecked."], "vertical_ionisation_energy_eV": {"ωB97M-V": 9.51, "PBE0-D3(BJ)": 9.34, "r²SCAN-D4": 9.18, "B2GP-PLYP-D3(BJ)": 9.44}, "Hartree–Fock_orbitals_[binding_eV,kinetic_eV,electrons]": [[10.8, 44.2, 2, "moved to the ionisation energy"], [12.6, 32.5, 2], [12.8, 36.6, 2], [13.1, 42.2, 2], [13.3, 58.7, 2], [13.9, 35.3, 2], [14.4, 33.9, 2], [14.7, 39.4, 2], [14.9, 45.0, 2], [15.2, 45.4, 2], [15.3, 40.0, 2], [15.8, 30.8, 2], [16.2, 36.7, 2], [16.5, 58.2, 2], [17.0, 52.3, 2], [17.5, 32.5, 2], [18.3, 31.9, 2], [18.8, 30.5, 2], [22.8, 38.1, 2], [25.5, 38.3, 2], [28.3, 37.5, 2], [29.4, 15.9, 2], [33.6, 50.5, 2], [34.0, 81.2, 4], [55.3, 50.1, 6], [86.6, 33.1, 2], [306.8, 435.9, 6], [424.8, 601.9, 2], [560.4, 794.6, 4]], "BEB_cross_section_Å²": {"10 eV": 0.0582, "12 eV": 0.309, "15 eV": 1.28, "20 eV": 4.91, "30 eV": 10.9, "50 eV": 16.5, "70 eV": 18.1, "100 eV": 18.2, "200 eV": 15.0, "500 eV": 9.09, "1000 eV": 5.58}, "its_peak": {"eV": 84, "Å²": 18.3}, "BEB_rate_coefficient_for_Maxwellian_electrons_m³_per_s": {"kT = 2 eV": {"value": 2.3e-16, "with_the_methods'_highest_and_lowest_ionisation_energies": [2.3e-16, 2.7e-16]}, "kT = 3 eV": {"value": 2.2e-15, "with_the_methods'_highest_and_lowest_ionisation_energies": [2.2e-15, 2.4e-15]}, "kT = 5 eV": {"value": 1.7e-14, "with_the_methods'_highest_and_lowest_ionisation_energies": [1.7e-14, 1.8e-14]}, "kT = 10 eV": {"value": 1.1e-13, "with_the_methods'_highest_and_lowest_ionisation_energies": [1.1e-13, 1.1e-13]}}, "on_G₀W₀'s_levels": {"G₀W₀_levels_[binding_eV,kinetic_eV,electrons,make-up]": [[9.8, 46.5, 2, "51% N 2p"], [11.2, 52.2, 2, "66% O 2p, 33% Cl 3p"], [11.6, 41.5, 4, "55% Cl 3p, 40% O 2p"], [11.8, 45.3, 2, "37% O 2p, 21% Cl 3p"], [12.7, 39.6, 2, "27% O 2p, 26% Cl 3p"], [13.3, 35.2, 2, "37% C 2p, 28% H 1s"], [13.3, 42.5, 2, "27% C 2p, 23% O 2p"], [13.5, 40.1, 2, "20% O 2p, 20% Cl 3p"], [13.6, 50.1, 2, "46% O 2p, 28% Mo 4d"], [14.0, 37.8, 2, "45% C 2p"], [14.4, 50.9, 2, "40% O 2p, 22% Mo 4d"], [14.6, 39.5, 4, "36% C 2p, 20% O 2p"], [14.8, 47.2, 2, "34% O 2p, 25% Mo 4d"], [16.0, 32.1, 2, "47% C 2p"], [16.8, 32.5, 2, "47% C 2p, 23% N 2p"], [17.2, 30.4, 2, "48% C 2p, 21% N 2p"], [20.3, 39.2, 2, "30% H 1s, 25% C 2s"], [22.6, 39.4, 2, "37% C 2s, 29% H 1s"], [24.4, 16.1, 2, "91% Cl 3s"], [24.8, 38.6, 2, "53% C 2s, 25% H 1s"], [27.9, 81.9, 4, "76% O 2s"], [28.5, 52.7, 2, "37% N 2s, 23% C 2s"], [48.6, 49.9, 6, "95% Mo 4p", "DFT's"], [75.5, 33.1, 2, "95% Mo 4s", "DFT's"], [280.8, 435.5, 6, "99% C 1s", "DFT's"], [393.5, 601.4, 2, "100% N 1s", "DFT's"], [523.7, 793.8, 4, "100% O 1s", "DFT's"]], "BEB_cross_section_Å²": {"10 eV": 0.0215, "12 eV": 0.379, "15 eV": 2.26, "20 eV": 6.91, "30 eV": 13.8, "50 eV": 19.8, "70 eV": 21.3, "100 eV": 21.2, "200 eV": 17.2, "500 eV": 10.3, "1000 eV": 6.31}, "its_peak": {"eV": 80, "Å²": 21.5}, "BEB_rate_coefficient_for_Maxwellian_electrons_m³_per_s": {"kT = 2 eV": 3.4e-16, "kT = 3 eV": 3.2e-15, "kT = 5 eV": 2.4e-14, "kT = 10 eV": 1.4e-13}, "agreement": "Its first level, at 9.79 eV, is 3% above ωB97M-V's vertical ionisation energy. Its peak is 17% above that on Hartree–Fock's levels, and its rate at kT = 3 eV is 45% above theirs."}, "in_ωB97M-V": {"dipole_moment_D": 4.95, "mean_polarisability_Å³": 15.9}, "atoms_in_ωB97X-D3(BJ)_Å": "Mo 0.000 0.000 0.000; O 1.199 -0.921 0.725; O -0.357 -0.552 -1.540; Cl 0.617 2.194 -0.059; C -1.526 -1.856 2.868; C -1.443 -0.377 2.507; N -1.559 -0.140 1.062; C -2.914 -0.170 0.524; H -2.482 -2.299 2.547; H -0.705 -2.410 2.388; H -1.442 -1.988 3.957; H -0.485 0.040 2.855; H -2.236 0.204 3.009; H -3.416 -1.119 0.776; H -3.503 0.663 0.943; H -2.891 -0.068 -0.569", "run_times": ["ωB97X-D3(BJ) relaxations of a neutral species, with its vibrations, and its single points in four functionals and with spin–orbit coupling, and its ions at that structure, its Hartree–Fock orbitals and its dipole in small fields, in PySCF (16 atoms): 1,802 s on 8 vCPUs (AMD EPYC).", "ωB97X-D3(BJ) single points of a neutral and its cation, with the neutral's Hartree–Fock orbitals and G0W0 levels, in PySCF (16 atoms): 100 s on 8 vCPUs (AMD EPYC)."]}